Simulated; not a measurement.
{"title": "On α-AlF₃(01-12) with one added AlF₃ unit, AlCl(CH₃)₂ hands one CH₃ to one Al atom, and leaves with one of the surface's halogen atoms", "sort": "barrier of a ligand exchange", "process": "A model of a step in thermal atomic layer etching. Materials and reagents are varied systematically, so this pair needn't be a known or workable etch.", "equation": "F* + AlCl(CH₃)₂ → CH₃* + AlFCl(CH₃)", "notation": "A star marks what is bound to the surface. Each gas is the one written molecule, though some would condense or form dimers, as those of Al and Ga do strongly.", "surface": "α-AlF₃(01-12) with one added AlF₃ unit. The reacting atom is the added Al. It starts with 5 F as neighbours, of which 1 F is terminal. Only paths that hand the ligand to that atom were searched.", "series": [{"series": "On fluorides and fluorinated surfaces, AlCl(CH₃)₂ hands one CH₃ to a metal atom, and leaves with one of the surface's halogen atoms", "what_changes": "the surface", "here": "α-AlF₃(01-12) with one added AlF₃ unit"}, {"series": "On surfaces of AlF₃, AlCl(CH₃)₂ hands one CH₃ to a metal atom, and leaves with one of the surface's halogen atoms", "what_changes": "the face or the site", "here": "α-AlF₃(01-12) with one added AlF₃ unit"}, {"series": "On α-AlF₃(01-12) with one added AlF₃ unit, a reagent hands one CH₃ to one Al atom, and leaves with one of the surface's halogen atoms", "what_changes": "the reagent", "here": "AlCl(CH₃)₂"}, {"series": "On α-AlF₃(01-12) with one added AlF₃ unit, a compound of Al hands one CH₃ to one Al atom, and leaves with one of the surface's halogen atoms", "what_changes": "the ligands that stay", "here": "AlCl(CH₃)₂"}, {"series": "On α-AlF₃(01-12) with one added AlF₃ unit, AlCl(CH₃)₂ hands one CH₃ after another to one Al atom", "what_changes": "the number that the atom has already", "here": 0}], "method": {"slab": "The slab was cut from the crystal, at r²SCAN+rVV10's lattice, as a stoichiometric and nonpolar one whose ending the learned potential PET-MAD chose. Both its sides were relaxed in r²SCAN+rVV10 before its lowest atoms were held. One formula unit was then put on top, in the lowest place that the potential found, as a model of a rough surface. For this record DFT relaxed all but the 56 held atoms of the slab's 196 (Al₄₉F₁₄₇), in a periodic cell of 13.87 by 13.87 Å at 88° (1.92 nm²) that is 30 Å high.", "dft": "Plane-wave PAW DFT, with a cutoff of 570 eV (around which the plane waves fade out), the Γ point alone, Gaussian smearing of 0.02 eV and a dipole correction. Each gas is one molecule in a box, at the same cutoff. Structures were converged on r²SCAN+rVV10's own forces, to 0.03 eV/Å unless a doubt says otherwise, by our optimiser, in which a learned potential only chooses the next point. Each energy is then a single point with a search for lower electronic states, magnetic ones included. The values in HSE06-D3(BJ), rev-vdW-DF2, RPBE and ωB97M-V are such single points on r²SCAN+rVV10's structures, and not those methods' own minima or saddles. RPBE has no dispersion term, so can put a state that dispersion binds, as it does a large adsorbed molecule, far too high.", "search": "Paths were searched with the potential PET-MAD (PET-MAD-S 1.6, learned from r²SCAN without spin), with D3(BJ) added. From 30 choices of reacting atoms it relaxed 221 poses with the bonds half made, tried to climb from 42 of them to saddles, and drove the bonds from 20 other starts, and found 20 paths, repeats included. The choices were of these sorts: Al goes to a terminal F of the same Al atom; Al goes to a bridging F of the same Al atom; Al goes to a bridging F that isn't bonded to that Al atom. 2 of the lowest paths were then tried in DFT. The record gives one that runs downhill from the gas if there is one, and otherwise the lowest, preferring those without side reactions. Each saddle has a negative curvature in DFT, and was followed down on both sides. A lower path, or another reaction altogether, may exist. Any barrier between the gas and the path's start wasn't searched for in DFT. Where a path's products lie above its saddle, it was ranked mostly by their energy in the potential. The potential also searched for deeper bound states, from about 30 starts in which the ligand had already passed.", "zero_point_terms": "They are harmonic, from the vibrations of 16 atoms at and around the reacting bonds, with all the others held.", "warnings": "The optimiser's points go through the program's interface for dynamics, which can warn of a trajectory's energy whenever the search jumps to an unrelated structure. A real change of electronic state at a given structure shows against its single point, and is then listed as a doubt."}, "known_errors": ["This sort missed our check against the temperatures at which chlorosilanes begin to exchange Cl for F on fluoride powders, which tests only an order. Over 14 cases, the path's highest point over the free reagent in r²SCAN+rVV10 put 16 of 22 like pairs (73%) in the measured order, where the mark was 75% and chance gives 50%. No other reagent or sort of surface was tested. Si(CH₃)₄, which doesn't react, lay above SiCl₄ on 5 of the 5 fluorides that have both values, where the mark was 5 of 6. No single step's measured barrier was found.", "A search with twice the effort and another seed led DFT to a highest saddle or a product over 0.1 eV lower in 8 of 28 repeated cases (by up to 1.19 eV), and to another sort of outcome in 3. On bare oxides alone, it found a lower one in 4 of 7. A finer k-mesh changed 14 cases' energies by 0.003 eV on average (0.4% of their mean size), and by at most 0.01.", "Molecules and crystals passed our check of the changes between like cases, against measured or tabulated enthalpies, which include the vibrations that these energies lack. r²SCAN+rVV10's mean errors, with their shares of the enthalpies' mean size, were 0.17 eV (5%) for 19 sublimations of halides, 0.10 eV (9%) for 13 gaseous dimers and adducts, 0.31 eV (33%) for 9 gas reactions that each exchange two to four F for Cl (half of it from InF₃ alone) and 0.33 eV (35%) for 4 reactions that form gaseous acetylacetonates. In the first two groups its values mostly lie above the enthalpies. On r²SCAN+rVV10's structures the four shares were 4, 8, 50 and 52% in HSE06-D3(BJ); 11, 10, 39 and 46% in rev-vdW-DF2; 43, 42, 41 and 53% in RPBE; 4, 5, 35 and 24% in ωB97M-V.", "Energies are electronic ones, extrapolated to no smearing, with no zero-point, thermal or entropy terms and no spin–orbit coupling. They hold for this slab and coverage, and the slab's size wasn't varied for this case."], "doubts": ["Some of these results are doubtful; see the notes after them."], "reacting_bonds": {"site_and_mechanism": "Al goes to a terminal F of the same Al atom", "bonds_to_form": ["C203–Al193", "Al197–F195"], "bonds_to_break": ["Al197–C203"], "bonds_free_to_break_or_stay": ["F195–Al193"]}, "outcome": "Two saddles were found on the path. This path's largest rise is from the adsorbed complex to the products apart. Off this path, a larger rise is the leaving molecule's desorption (with any later settling of the surface), after the exchange, from the most strongly bound state that a separate search found.", "values": [{"quantity": "barrier", "definition": "The energy of saddle 1 less that of the adsorbed complex. It's the path's largest rise from a minimum to a later saddle. The path itself starts 1.58 eV above the latter, and no barrier between those two was calculated.", "eV": {"r²SCAN+rVV10": 1.92, "HSE06-D3(BJ)": 1.91, "rev-vdW-DF2": 1.81, "RPBE": 1.35, "ωB97M-V": 1.92}, "agreement": "The slab's 4 methods with dispersion span 0.11 eV, or 6% of r²SCAN+rVV10's value.", "zero_point_term_to_add_eV": {"r²SCAN+rVV10": -0.02}}, {"quantity": "saddle's energy from the gas", "definition": "The energy of saddle 1 less that of the reactants apart. It's negative where the saddle lies below the gas's level.", "eV": {"r²SCAN+rVV10": -0.35, "HSE06-D3(BJ)": -0.28, "rev-vdW-DF2": -0.15, "RPBE": 0.32, "ωB97M-V": -0.29}, "agreement": "The slab's 4 methods with dispersion agree on the sign, and span 0.20 eV, or 57% of r²SCAN+rVV10's value. RPBE, without dispersion, has the opposite sign to r²SCAN+rVV10.", "zero_point_term_to_add_eV": {"r²SCAN+rVV10": 0.04}}, {"quantity": "reverse barrier", "definition": "The energy of saddle 1 less that of the path's end. It's the largest such rise on the way back from the path's end.", "eV": {"r²SCAN+rVV10": 0.12, "HSE06-D3(BJ)": 0.19, "rev-vdW-DF2": 0.25, "RPBE": 0.36, "ωB97M-V": 0.19}, "agreement": "The slab's 4 methods with dispersion span 0.13 eV, or 108% of r²SCAN+rVV10's value.", "zero_point_term_to_add_eV": {"r²SCAN+rVV10": 0.01}}, {"quantity": "largest rise", "definition": "Each method's own largest rise from one state to a later one, between the reactants and the products, among the path's states that it calculated. In r²SCAN+rVV10 it's from the adsorbed complex to the products apart.", "eV": {"r²SCAN+rVV10": 2.12, "HSE06-D3(BJ)": 2.02, "rev-vdW-DF2": 1.81, "RPBE": 1.35, "ωB97M-V": 2.03}, "agreement": "The slab's 4 methods with dispersion span 0.31 eV, or 15% of r²SCAN+rVV10's value.", "zero_point_term_to_add_eV": {"r²SCAN+rVV10": -0.06}}, {"quantity": "adsorption energy", "definition": "The energy of the adsorbed complex less that of the reactants apart. It's negative where the gas binds. That state is a chemically bound adduct, with Al197–F180 formed. Only places near the reacting sites were searched.", "eV": {"r²SCAN+rVV10": -2.27, "HSE06-D3(BJ)": -2.19, "rev-vdW-DF2": -1.96, "RPBE": -1.02, "ωB97M-V": -2.21}, "agreement": "The slab's 4 methods with dispersion agree on the sign, and span 0.31 eV, or 14% of r²SCAN+rVV10's value. RPBE, without dispersion, has the same sign as r²SCAN+rVV10.", "zero_point_term_to_add_eV": {"r²SCAN+rVV10": 0.06}}, {"quantity": "reaction energy", "definition": "The energy of the products apart less that of the reactants apart. It's negative where the step releases energy. The surface after was relaxed from this path's end, and may not be in its lowest form.", "eV": {"r²SCAN+rVV10": -0.15, "HSE06-D3(BJ)": -0.17, "rev-vdW-DF2": -0.21, "RPBE": -0.19, "ωB97M-V": -0.18}, "agreement": "The slab's 4 methods with dispersion agree on the sign, and span 0.06 eV, or 40% of r²SCAN+rVV10's value. RPBE, without dispersion, has the same sign as r²SCAN+rVV10.", "zero_point_term_to_add_eV": {"r²SCAN+rVV10": 0.0}}, {"quantity": "reaction energy before anything leaves", "definition": "The energy of the path's end less that of the reactants apart.", "eV": {"r²SCAN+rVV10": -0.47, "HSE06-D3(BJ)": -0.47, "rev-vdW-DF2": -0.4, "RPBE": -0.04, "ωB97M-V": -0.48}, "agreement": "The slab's 4 methods with dispersion agree on the sign, and span 0.08 eV, or 17% of r²SCAN+rVV10's value. RPBE, without dispersion, has the same sign as r²SCAN+rVV10.", "zero_point_term_to_add_eV": {"r²SCAN+rVV10": 0.04}}, {"quantity": "desorption energy of what leaves", "definition": "The energy of the products apart less that of the path's end. It includes the surface's relaxation afterwards, and no barrier to it was searched for.", "eV": {"r²SCAN+rVV10": 0.33, "HSE06-D3(BJ)": 0.3, "rev-vdW-DF2": 0.19, "RPBE": -0.15, "ωB97M-V": 0.29}, "agreement": "The slab's 4 methods with dispersion agree on the sign, and span 0.14 eV, or 42% of r²SCAN+rVV10's value. RPBE, without dispersion, has the opposite sign to r²SCAN+rVV10.", "zero_point_term_to_add_eV": {"r²SCAN+rVV10": -0.03}}, {"quantity": "energy of the deepest bound state that a separate search found", "definition": "From the reactants apart. The potential proposed it, and DFT relaxed it. The way into it wasn't calculated. In it the exchange is done, and the molecule that is to leave is still adsorbed. It has the bonds Al17–F195 1.81, F179–Al197 1.81, Al193–C199 1.91, F195–Al197 1.77, Al197–Cl198 2.10 and Al197–C203 1.92 Å.", "eV": {"r²SCAN+rVV10": -3.06, "HSE06-D3(BJ)": -2.94, "rev-vdW-DF2": -2.72, "RPBE": -1.83, "ωB97M-V": -3.0}, "agreement": "The slab's 4 methods with dispersion agree on the sign, and span 0.34 eV, or 11% of r²SCAN+rVV10's value. RPBE, without dispersion, has the same sign as r²SCAN+rVV10."}, {"quantity": "rise from that state", "definition": "The energy of the leaving gas and the surface after the step, less that state's. It is the leaving molecule's desorption (with any later settling of the surface), after the exchange, from the most strongly bound state that a separate search found. It matters only if the molecule reaches that state. The other values count from the path's own states.", "eV": {"r²SCAN+rVV10": 2.92, "HSE06-D3(BJ)": 2.77, "rev-vdW-DF2": 2.51, "RPBE": 1.64, "ωB97M-V": 2.82}, "agreement": "The slab's 4 methods with dispersion span 0.41 eV, or 14% of r²SCAN+rVV10's value."}], "rate_constants": {"about": "log₁₀ of rates in s⁻¹ over one saddle at one site, by harmonic transition-state theory. Each takes its method's energies, and r²SCAN+rVV10's quantum vibrations of the atoms that the zero-point terms cover, with those under 50 cm⁻¹ raised to that. The spread is that of the methods with dispersion. It isn't the whole error, since tunnelling, other paths, anharmonic motion and the other atoms' entropy are left out. None is given where a barrier is too low for the theory, or from a molecule that the method binds by under 3kT. They haven't been checked against measurements, and aren't rates of growth or etching.", "tables": [{"of": "From the adsorbed complex over saddle 1. The molecule can desorb instead, so this doesn't rank gases by how readily they react. The products lie above this saddle, so the whole step can be far slower.", "rates": [{"celsius": 150, "log10_per_second": {"r²SCAN+rVV10": -9.7, "HSE06-D3(BJ)": -9.6, "rev-vdW-DF2": -8.4, "RPBE": -2.9, "ωB97M-V": -9.8}, "spread_in_decades": 1.4}, {"celsius": 250, "log10_per_second": {"r²SCAN+rVV10": -5.4, "HSE06-D3(BJ)": -5.2, "rev-vdW-DF2": -4.3, "RPBE": 0.2, "ωB97M-V": -5.4}, "spread_in_decades": 1.1}, {"celsius": 350, "log10_per_second": {"r²SCAN+rVV10": -2.4, "HSE06-D3(BJ)": -2.3, "rev-vdW-DF2": -1.5, "RPBE": 2.3, "ωB97M-V": -2.4}, "spread_in_decades": 0.9}]}, {"of": "Backwards from the path's end over saddle 1. The molecule can desorb instead, so this doesn't rank gases by how readily they react.", "rates": [{"celsius": 150, "log10_per_second": {"r²SCAN+rVV10": 10.1, "HSE06-D3(BJ)": 9.4, "rev-vdW-DF2": 8.7, "RPBE": null, "ωB97M-V": 9.3}, "spread_in_decades": 1.4}, {"celsius": 250, "log10_per_second": {"r²SCAN+rVV10": 10.4, "HSE06-D3(BJ)": 9.8, "rev-vdW-DF2": 9.2, "RPBE": null, "ωB97M-V": 9.8}, "spread_in_decades": 1.2}, {"celsius": 350, "log10_per_second": {"r²SCAN+rVV10": 10.6, "HSE06-D3(BJ)": 10.1, "rev-vdW-DF2": null, "RPBE": null, "ωB97M-V": 10.0}}]}]}, "notes": ["The bond Al197–F195 is already made at the path's start, so the reagent is chemically bound there, and any barrier to that bond's forming is unknown."], "states": {"about": "All of these are r²SCAN+rVV10's, unless a key names another method. An atom's number is its place in the cell, and a bonded neighbour is any atom within about 1.3 times the sum of the covalent radii, which at a saddle can be a mere contact. Energies count from the surface before the step, with any arriving gas far away. An imaginary wavenumber is from DFT's curvature along a direction that the optimiser's model gave, so its size is a lower limit. Stiff vibrations are the harmonic ones above 1300 cm⁻¹, of the atoms around the reacting bonds alone. A slab's gap and edges are those of the whole thin slab at its k-points, surface states and underside included, so they aren't the material's own. Where a molecule has no bound empty level, its LUMO is a state of its box. The dipole is the whole cell's, and is positive where its positive end is on top.", "in_order": [{"state": "the surface before the step", "is": "a minimum", "lengths_Å": {"F195–Al193": 1.63}, "bonded_neighbours_Å": {"Al193": "F195 1.63, F181 1.83, F196 1.84, F194 1.84, F183 1.85", "F195": "Al193 1.63"}, "bader_charges_e": {"Al193": 2.64, "F195": -0.86}, "gap_eV": {"r²SCAN+rVV10": 6.67, "HSE06-D3(BJ)": 8.11}, "band_edges_from_the_vacuum_eV": {"r²SCAN+rVV10": {"highest_filled": -9.94, "lowest_empty": -3.27}, "HSE06-D3(BJ)": {"highest_filled": -11.13, "lowest_empty": -3.02}}, "dipole_e_Å": 0.18}, {"state": "the arriving gas", "is": "a molecule of AlC₂H₆Cl", "lengths_Å": {"Al197–C203": 1.94}, "bonded_neighbours_Å": {"Al197": "C203 1.94, C199 1.94, Cl198 2.11", "C203": "H204 1.09, H205 1.09, H206 1.09, Al197 1.94"}, "bader_charges_e": {"Al197": 2.36, "C203": -0.77}, "homo_lumo_gap_eV": {"r²SCAN+rVV10": 5.82, "HSE06-D3(BJ)": 6.49}}, {"state": "the adsorbed complex", "is": "a minimum off the path, the lowest that was found with the gas whole, which may lie at another site", "energy_eV": -2.27, "lengths_Å": {"Al197–C203": 1.93, "Al197–F180": 1.83, "Cl198–Al31": 2.31}, "bonded_neighbours_Å": {"Al31": "F141 1.78, F143 1.79, F140 1.80, F144 1.83, F142 1.83, Cl198 2.31", "F180": "Al36 1.76, Al197 1.83", "Al197": "F180 1.83, C203 1.93, C199 1.94, Cl198 2.30", "Cl198": "Al197 2.30, Al31 2.31", "C203": "H205 1.09, H204 1.09, H206 1.09, Al197 1.93"}, "bader_charges_e": {"Al31": 2.64, "F180": -0.91, "Al197": 2.43, "Cl198": -0.83, "C203": -0.77, "sum over the atoms from the gas": 0.09}, "gap_eV": {"r²SCAN+rVV10": 4.23, "HSE06-D3(BJ)": 5.12}, "dipole_e_Å": 0.55, "other_bonds_since_the_reactants": "Al31–Cl198 and F180–Al197 formed"}, {"state": "the path's start", "is": "a minimum", "energy_eV": -0.69, "lengths_Å": {"C203–Al193": 3.62, "Al197–F195": 2.01, "Al197–C203": 1.96, "F195–Al193": 1.67}}, {"state": "saddle 1", "is": "a saddle", "energy_eV": -0.35, "lengths_Å": {"C203–Al193": 2.63, "Al197–F195": 1.86, "Al197–C203": 2.01, "F195–Al193": 1.73}, "angles_deg": {"Al197–C203–Al193": 76, "F195–Al193–C203": 78, "C203–Al197–F195": 94, "Al193–F195–Al197": 108}, "imaginary_wavenumber_per_cm": 118, "bonded_neighbours_Å": {"Al193": "F195 1.73, F181 1.82, F194 1.84, F196 1.88, F183 1.91", "F195": "Al193 1.73, Al197 1.86", "Al197": "F195 1.86, C199 1.93, C203 2.01, Cl198 2.11", "C203": "H204 1.09, H205 1.09, H206 1.11, Al197 2.01"}, "bader_charges_e": {"Al193": 2.64, "F195": -0.92, "Al197": 2.45, "C203": -0.82}, "gap_eV": {"r²SCAN+rVV10": 3.96, "HSE06-D3(BJ)": 4.84}, "dipole_e_Å": 0.05}, {"state": "intermediate 1", "is": "a minimum", "energy_eV": -0.47, "lengths_Å": {"C203–Al193": 2.13, "Al197–F195": 1.77, "Al197–C203": 2.14, "F195–Al193": 1.85}, "other_bonds_since_the_reactants": "Al197–H206 formed"}, {"state": "saddle 2", "is": "a saddle", "energy_eV": -0.36, "lengths_Å": {"C203–Al193": 1.97, "Al197–F195": 1.69, "Al197–C203": 2.39, "F195–Al193": 2.34}, "angles_deg": {"Al197–C203–Al193": 91, "F195–Al193–C203": 78, "C203–Al197–F195": 82, "Al193–F195–Al197": 101}, "imaginary_wavenumber_per_cm": 57, "bonded_neighbours_Å": {"Al193": "F196 1.85, F183 1.87, F181 1.89, F194 1.95, F195 2.34, C203 1.97", "F195": "Al197 1.69, Al193 2.34", "Al197": "F195 1.69, C199 1.93, C203 2.39, Cl198 2.09", "C203": "H204 1.09, H205 1.10, H206 1.10, Al193 1.97, Al197 2.39"}, "bader_charges_e": {"Al193": 2.58, "F195": -0.9, "Al197": 2.47, "C203": -0.85}, "gap_eV": {"r²SCAN+rVV10": 5.14, "HSE06-D3(BJ)": 6.06}, "dipole_e_Å": 0.63}, {"state": "the path's end", "is": "a minimum", "energy_eV": -0.47, "lengths_Å": {"C203–Al193": 1.93, "Al197–F195": 1.66, "Al197–C203": 2.8, "F195–Al193": 3.17}, "bonded_neighbours_Å": {"Al193": "F196 1.85, F181 1.85, F183 1.87, F194 1.88, C203 1.93", "F195": "Al197 1.66", "Al197": "F195 1.66, C199 1.93, Cl198 2.09", "C203": "H204 1.09, H205 1.10, H206 1.10, Al193 1.93"}, "bader_charges_e": {"Al193": 2.57, "F195": -0.89, "Al197": 2.45, "C203": -0.77}, "gap_eV": {"r²SCAN+rVV10": 5.09, "HSE06-D3(BJ)": 6.01}, "dipole_e_Å": 0.58}, {"state": "the surface after the step", "is": "a minimum", "lengths_Å": {"C203–Al193": 1.91}, "stiff_vibrations_per_cm": [1448, 1451, 3027, 3104, 3108], "bonded_neighbours_Å": {"Al193": "F181 1.85, F194 1.88, F196 1.88, F183 1.89, C203 1.91", "C203": "H205 1.09, H206 1.09, H204 1.09, Al193 1.91"}, "bader_charges_e": {"Al193": 2.55, "C203": -0.77}, "gap_eV": {"r²SCAN+rVV10": 5.41, "HSE06-D3(BJ)": 6.38}, "band_edges_from_the_vacuum_eV": {"r²SCAN+rVV10": {"highest_filled": -8.26, "lowest_empty": -2.86}, "HSE06-D3(BJ)": {"highest_filled": -8.99, "lowest_empty": -2.6}}, "dipole_e_Å": 0.62}, {"state": "the leaving gas", "is": "a molecule of AlCH₃ClF", "lengths_Å": {"Al197–F195": 1.64}, "stiff_vibrations_per_cm": [1443, 1445, 3030, 3100, 3125], "bonded_neighbours_Å": {"F195": "Al197 1.64", "Al197": "F195 1.64, C199 1.92, Cl198 2.09"}, "bader_charges_e": {"F195": -0.89, "Al197": 2.44}, "homo_lumo_gap_eV": {"r²SCAN+rVV10": 6.88, "HSE06-D3(BJ)": 7.4}}]}, "structures": {"about": "Positions in Å of the reacting groups and the atoms that hold them, with the vacuum along +z. The minima and saddles are r²SCAN+rVV10's. The slab is periodic in its plane, so two bonded atoms may be printed a cell apart.", "the path's start": "F181 3.51 0.85 16.36; F183 1.05 3.36 16.59; Al193 2.30 2.07 16.92; F194 1.08 0.83 16.39; F195 2.33 1.95 18.58; F196 3.60 3.26 16.43; Al197 2.12 0.42 19.86; Cl198 3.57 1.03 21.29; C199 0.24 0.69 20.29; H200 -0.41 0.54 19.42; H201 -0.10 -0.01 21.06; H202 0.05 1.69 20.67; C203 2.70 -1.05 18.70; H204 2.04 -1.23 17.84; H205 3.73 -0.94 18.34; H206 2.68 -1.98 19.29", "saddle 1": "F181 3.51 0.84 16.38; F183 1.03 3.32 16.56; Al193 2.31 2.01 17.09; F194 1.05 0.85 16.40; F195 2.34 2.84 18.61; F196 3.58 3.22 16.40; Al197 2.01 1.59 19.95; Cl198 3.55 1.90 21.36; C199 0.15 1.83 20.43; H200 -0.52 1.68 19.57; H201 -0.17 1.12 21.20; H202 -0.04 2.83 20.82; C203 2.48 0.02 18.80; H204 1.89 -0.50 18.05; H205 3.54 -0.15 18.60; H206 2.29 -0.59 19.70", "saddle 2": "F181 3.50 0.84 16.38; F183 1.00 3.32 16.57; Al193 2.31 2.11 17.11; F194 1.06 0.82 16.37; F195 2.48 3.99 18.51; F196 3.61 3.22 16.40; Al197 1.73 3.41 19.90; Cl198 2.93 3.46 21.62; C199 -0.19 3.54 19.97; H200 -0.65 3.37 18.99; H201 -0.63 2.82 20.66; H202 -0.51 4.53 20.31; C203 2.21 1.29 18.90; H204 2.30 0.22 18.70; H205 3.03 1.49 19.60; H206 1.25 1.32 19.43", "the path's end": "F181 3.50 0.82 16.39; F183 1.01 3.34 16.56; Al193 2.30 2.07 17.03; F194 1.06 0.80 16.40; F195 2.30 4.96 18.35; F196 3.59 3.24 16.40; Al197 1.75 4.56 19.85; Cl198 3.15 4.68 21.41; C199 -0.15 4.42 20.16; H200 -0.69 4.14 19.25; H201 -0.38 3.68 20.93; H202 -0.55 5.37 20.50; C203 2.30 1.97 18.96; H204 2.40 0.94 19.32; H205 3.13 2.52 19.41; H206 1.33 2.30 19.37", "the deeper bound state": "Al17 7.38 0.36 14.72; F179 7.05 -2.64 16.51; F181 3.49 0.84 16.37; F183 1.03 3.38 16.57; Al193 2.30 2.06 17.06; F194 1.05 0.81 16.40; F195 7.73 -0.09 16.43; F196 3.59 3.27 16.41; Al197 7.42 -1.30 17.69; Cl198 5.52 -0.85 18.48; C199 2.36 2.01 18.97; H200 3.38 1.82 19.33; H201 2.03 2.94 19.42; H202 1.73 1.21 19.37; C203 9.01 -1.71 18.67; H204 9.69 -2.35 18.10; H205 9.57 -0.79 18.89; H206 8.81 -2.20 19.62"}, "notes_on_the_results": {"doubts": ["The path's start lies 1.58 eV above the adsorbed complex. No path up to it was converged, so a higher saddle may lie there.", "In the adsorbed complex, from which the barrier counts, the gas is bonded to Al31 and F180 and not to the reacting site. In r²SCAN+rVV10 1.58 eV of that value is its move from there to the path's start."]}, "run_times": ["search for a molecule's low forms with the learned potential OrbMol-v2, 2 runs (7 to 10 atoms): 16 to 21 s each on 8 vCPUs (AMD EPYC).", "search for the step's paths with the learned potential PET-MAD and D3(BJ) (206 atoms): 11,259 s on 16 vCPUs (AMD EPYC).", "r²SCAN+rVV10 relaxation, with the learned potential PET-MAD choosing the steps, 11 runs (196 to 206 atoms): 113 to 237 s each on 16 vCPUs (AMD EPYC, Intel Xeon).", "r²SCAN+rVV10 single point, with a search for lower electronic states, 16 runs (196 to 206 atoms): 101 to 478 s each on 16 vCPUs (AMD EPYC, Intel Xeon).", "r²SCAN+rVV10 relaxation of a molecule in the DFT code, with the learned potential PET-MAD choosing the steps, 3 runs (7 to 10 atoms): 19 to 37 s each on 8 vCPUs (AMD EPYC).", "r²SCAN+rVV10 single point of a molecule in the DFT code, with a search for lower electronic states, 5 runs (7 to 10 atoms): 25 to 54 s each on 8 vCPUs (AMD EPYC).", "r²SCAN+rVV10 search for saddles and their ends in the DFT code, with the learned potential PET-MAD choosing the steps (206 atoms): 3,503 s on 16 vCPUs (AMD EPYC).", "rev-vdW-DF2 single point of a molecule in the DFT code, with a search for lower electronic states, 4 runs (7 to 10 atoms): 18 to 37 s each on 8 vCPUs (AMD EPYC).", "RPBE single point of a molecule in the DFT code, with a search for lower electronic states, 4 runs (7 to 10 atoms): 11 to 24 s each on 8 vCPUs (AMD EPYC).", "HSE06-D3(BJ) single point of a molecule in the DFT code, with a search for lower electronic states, 4 runs (7 to 10 atoms): 32 to 42 s each on 8 vCPUs (AMD EPYC).", "ωB97M-V single point of a molecule in the DFT code, with a search for lower electronic states, 2 runs (7 to 10 atoms): 50 to 94 s each on 8 vCPUs (AMD EPYC).", "rev-vdW-DF2 single point, with a search for lower electronic states, 4 runs (196 to 206 atoms): 75 to 136 s each on 16 vCPUs (AMD EPYC, Intel Xeon).", "RPBE single point, with a search for lower electronic states, 4 runs (196 to 206 atoms): 74 to 156 s each on 16 vCPUs (AMD EPYC, Intel Xeon).", "HSE06-D3(BJ) single point, with a search for lower electronic states, 3 runs (196 to 199 atoms): 17 to 22 s each on one H200.", "ωB97M-V single point, with a search for lower electronic states, 2 runs (196 to 206 atoms): 44 to 61 s each on one H100.", "rev-vdW-DF2 single points on 5 structures in the DFT code, with a search for lower electronic states (206 atoms): 678 s on 16 vCPUs (AMD EPYC).", "RPBE single points on 5 structures in the DFT code, with a search for lower electronic states (206 atoms): 467 s on 16 vCPUs (AMD EPYC).", "HSE06-D3(BJ) single points on 5 structures in the DFT code, with a search for lower electronic states (206 atoms): 112 s on one H200.", "ωB97M-V single points on 5 structures in the DFT code, with a search for lower electronic states (206 atoms): 256 s on one H200.", "r²SCAN+rVV10 force constants by finite differences in the DFT code, 6 runs (196 to 206 atoms): 732 to 2,618 s each on 16 vCPUs (AMD EPYC).", "r²SCAN+rVV10 force constants by finite differences in the DFT code, 2 runs (7 to 10 atoms): 228 to 241 s each on 8 vCPUs (AMD EPYC).", "search for bound states with the learned potential PET-MAD and D3(BJ) (206 atoms): 749 s on 16 vCPUs (Intel Xeon).", "HSE06-D3(BJ) single point, with a search for lower electronic states (206 atoms): 21 s on one H100.", "ωB97M-V single point, with a search for lower electronic states, 2 runs (196 to 199 atoms): 52 to 60 s each on one H200.", "search for low forms with the learned potential PET-MAD and D3(BJ) (199 atoms): 2,636 s on 16 vCPUs (Intel Xeon).", "r²SCAN+rVV10 relaxation of a molecule in the DFT code, with the learned potential OrbMol-v2 choosing the steps, 2 runs (7 to 10 atoms): 19 to 20 s each on 16 vCPUs (AMD EPYC).", "a run of the DFT code that needed more memory, 2 runs (7 to 10 atoms): 33 to 47 s each on 8 vCPUs (AMD EPYC).", "ωB97M-V single point of a molecule in the DFT code, with a search for lower electronic states, 2 runs (7 to 10 atoms): 16 to 17 s each on one H200."]}